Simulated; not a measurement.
{"formula": "Mn2FeC", "space_group": "P2_1/c", "property": "relaxed structure and formation energy", "method": {"name": "r²SCAN", "program": "dft", "known_error": "On magnetic metals in our tests, it missed measured formation enthalpies by 0.08 eV per atom and volumes by 2% on average. Its competing phases and elements may have used any of our builds. Put on one zero, their energies agreed within 0.13 meV per atom in nine of ten, but about one magnetic run in fifty ended in another state."}, "notes": ["A learned potential took the relaxation's first steps, and DFT finished it. No distortion of lower symmetry was looked for, except any that an order of spins or orbitals brings, so the crystal may be unstable against one.", "The hull is built from a list of measured and predicted phases of these elements, in the same method. Most of those were relaxed by a learned potential and then loosely by DFT, which in a few left the potential's cell as it was.", "In our tests the cohesive energies of 22 transition metals missed by 0.4 eV per atom on average, and a compound carries its elements' errors in proportion.", "The states at the Fermi level are averaged over about 0.1 eV.", "A label such as Mn1 counts that element's sites, in the structure's order.", "r²SCAN puts the magnetic metals Cr, Fe and Co too low in energy beside many of their compounds, so one that has been made can seem unstable, most of all where that element is among its competing phases. In our tests, the formation energies of CoSb, Co₂P, Zr₂Co, HfCo₂, FeGe, FeSi and Cr₃Si lay about 0.1 to 0.2 eV per atom above measured ones, but those of Pt's alloys with Cr or Fe (CrPt₃, FePt, FePt₃ and Fe₃Pt) lay about as far below.", "A non-collinear magnetic order, of which none was calculated, may be lower.", "r²SCAN can give a metal moments that are too large, or that the real one lacks, and can choose the wrong order."], "values": {"formation_energy_eV_per_atom": 0.063, "energy_above_hull_meV_per_atom": 121, "cohesive_energy_eV_per_atom": 4.62, "band_gap_eV": 0.0, "states_at_fermi_level_per_eV_per_atom": 0.49, "unenhanced_sommerfeld_coefficient_mJ_per_K2_per_mol_of_atoms": 1.16, "density_g_per_cm3": 7.16, "volume_Å3_per_atom": 10.31, "magnetic_order": "ferrimagnetic", "kind_of_order_is_decided_in_this_method": true, "net_moment_μB_per_formula_unit": 2.03, "dimensions_of_bonding": 3, "is_polar": false, "nearest_neighbours_Å": {"Fe–C": 1.94, "Mn–C": 1.99}, "neighbours": {"Mn1": "3 C (1 at 2.12, 1 at 2.16 and 1 at 2.26 Å), 6 Mn at 2.52 to 2.77 Å and 5 Fe at 2.54 to 2.80 Å", "Mn2": "3 C (1 at 1.99, 1 at 2.08 and 1 at 2.62 Å, the nearest two 103° apart), 6 Mn at 2.52 to 2.77 Å and 5 Fe at 2.64 to 2.75 Å", "Fe": "2 C at 1.94 and 1.99 Å (149° apart), 10 Mn at 2.54 to 2.80 Å and 2 Fe at 2.66 Å", "C": "2 Fe at 1.94 and 1.99 Å and 6 Mn (5 at 1.99 to 2.26 and 1 at 2.62 Å)"}, "lowest_mixture_of_other_formulas": [{"formula": "Mn2C", "space_group": "Pnnm", "share_of_atoms": 0.75, "formation_energy_eV_per_atom": -0.077, "structure_is_by_analogy": true}, {"formula": "Fe", "share_of_atoms": 0.25}], "energy_above_that_mixture_meV_per_atom": 121}, "structure": {"cell": {"a": 4.642, "b": 5.137, "c": 8.28, "beta": 123.3}, "sites": [["Mn", "4e", 0.1124, 0.1917, 0.4435], ["Mn", "4e", 0.2535, 0.6733, 0.4207], ["Fe", "4e", 0.431, 0.0465, 0.2541], ["C", "4e", 0.1845, 0.1261, 0.7336]], "relaxed_in": "r²SCAN", "before_relaxation": {"source": "a calculated one from the Open Quantum Materials Database", "space_group": "Pnma", "cell": {"a": 4.97, "b": 6.602, "c": 4.414}, "sites": [["Mn", "8d", 0.1851, 0.0659, 0.155], ["Fe", "4c", 0.0303, 0.25, 0.6524], ["C", "4c", 0.3769, 0.25, 0.4434]]}}, "notes_on_the_results": {"notes": ["The crystal's relaxation began in space group Pnma with 16 atoms in the primitive cell, and didn't keep that symmetry.", "Through its 3 C, each Mn shares edges with 2 Mn, and corners with 11 Mn (Mn–C–Mn 65 to 143°). That count leaves out Fe.", "The formation energy is relative to antiferromagnetic δ-Mn (lower in r²SCAN than its usual form), ferromagnetic bcc Fe and graphite.", "Another structure of this formula, one from OQMD in space group Pnma, lies 17 meV per atom above the crystal."]}, "run_times": {"relaxation_and_ground_state": ["The learned potential PET-OMat, first guess at the structure, which DFT may not use (16 atoms): 10 s on 4 vCPUs (AMD EPYC).", "r²SCAN single point, 2 runs (16 atoms): 19 s (240 k-points, light settings) and 39 s (72 k-points, spin-polarised) on 4 vCPUs.", "r²SCAN single point, 24 runs (spin-polarised): from 10 s (16 atoms, 256 k-points, light settings) to 39 s (16 atoms, 560 k-points) on 16 vCPUs (AMD EPYC), summing to 7.9 min.", "r²SCAN relaxation, 6 runs (spin-polarised): from 17 s (16 atoms, 240 k-points, 2 steps) to 88 s (16 atoms, 240 k-points, 13 steps) on 16 vCPUs (AMD EPYC), summing to 5.2 min.", "r²SCAN single point with band energies (16 atoms, 560 k-points, bands at 391 k-points, spin-polarised): 61 s on 16 vCPUs (AMD EPYC).", "Together these used 3.8 vCPU-hours."]}}